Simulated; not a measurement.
{"material": "amorphous In₈₁Hf₁₉ oxide", "family": "amorphous oxide semiconductors", "design": {"base": "In", "second": "Hf", "second_percent": 19, "third": null, "third_percent": 0, "fourth": null, "fourth_percent": 0}, "nominal_atomic_percent": {"Hf": 7.32, "In": 31.21, "O": 61.46}, "method": "One cell of this glass, which learned potentials quenched from the melt and DFT then relaxed. One cell's values scatter about the glass's. Springs kept the hot anions from pairing. So fast a quench leaves more disorder than a real glass has, and the composition may really crystallise or unmix. VASP then calculated the cells in r²SCAN+rVV10 at one k-point, without spin. A cell counts as relaxed if no force is over 0.15 eV/Å. A learned potential proposes how the ions follow a strain or a field, and directions in which it slides are pinned. That can leave one cell's modulus a fifth too high. The moduli are Voigt's averages, an upper bound. Neighbours are counted within 1.32 times the cation's usual distance to its three nearest anions, and their means are over the cations. The mean bond length averages each kind of bond's median. The formation energy is from the elements' crystals and molecules, whose runs had their own cutoff and k-meshes, with no correction. The electrons' responses are plain r²SCAN's. The spectrum is of independent electrons on a finer mesh, with the empty bands raised by HSE06's shift. Tauc's line is fitted where α is 30,000 to 200,000 per cm, and no gap is given where it ends well below the cells' lowest transitions. The index is at 633 nm, from ε∞ in a finite field, with that spectrum's dispersion.", "check_against_measurements": {"summary": "Against measurements on dense films and bulk glasses of oxides and oxynitrides, this method's mean error, and its root-mean-square error in a change, were: density 1% low and 5% (45 cases); Young's modulus 18% low and 21% (29 cases); index 1% high and 3% (34 cases); dielectric constant κ 3% low and 37% (76 cases); Tauc gap 13% low and 23% (31 cases, and 1 with no value). Over amorphous materials of all sorts, they were 1% high and 2% for 50 bond lengths, and 1% high and 13% for 53 coordination numbers. No formation energy or thermal conductivity was compared.", "properties": {"density": {"bar": "met", "least_change_taken_as_resolved": "12%"}, "Young's modulus": {"bar": "missed, with an error in a change of 21% (23% among films), against a bar of 11% and 64% for predicting no change", "least_change_taken_as_resolved": "26%"}, "refractive index": {"bar": "missed, with an error in a change of 4.1% among films, against a bar of 3.5% and 19% for predicting no change", "least_change_taken_as_resolved": "7%"}, "dielectric constant κ": {"bar": "missed, with an error in a change of 37% (45% among films), against a bar of 15% and 90% for predicting no change", "least_change_taken_as_resolved": "57%"}, "mean bond length": {"bar": "missed, with an error in a change of 2.7% among films, against a bar of 2% and 22% for predicting no change", "least_change_taken_as_resolved": "4%"}, "mean coordination number": {"bar": "missed, with an error in a change of 13% (15% among films), against a bar of 10% and 69% for predicting no change", "least_change_taken_as_resolved": "17%"}}}, "atoms_in_the_cell": {"Hf": 7, "In": 32, "O": 62}, "density_g_per_cm3": 7.179, "youngs_modulus_gpa": 105.904, "mean_coordination": 5.718, "mean_bond_length_angstrom": 2.143, "formation_energy_ev_per_atom": -2.157, "bulk_modulus_gpa": 94.361, "shear_modulus_gpa": 40.331, "failures": [], "structure_from_the_learned_potential": {"cubic_cell_side_angstrom": 11.155, "positions_angstrom": {"Hf": [[10.495, 3.087, 0.839], [0.934, 7.355, 8.904], [9.08, 0.574, 7.761], [0.815, 9.741, 6.531], [0.094, 8.509, 0.536], [4.974, 0.053, 10.607], [0.259, 0.003, 9.855]], "In": [[8.926, 8.363, 9.509], [2.996, 6.039, 11.139], [5.838, 8.292, 4.791], [1.762, 0.287, 1.684], [5.781, 5.851, 2.013], [5.851, 8.042, 10.604], [0.141, 3.457, 8.18], [8.765, 10.776, 4.248], [3.211, 10.74, 4.623], [7.495, 2.867, 2.433], [8.99, 5.359, 10.245], [8.118, 8.071, 1.717], [4.744, 2.785, 4.69], [8.275, 11.151, 0.385], [3.088, 4.82, 7.697], [2.689, 2.296, 10.489], [6.268, 2.773, 7.887], [9.921, 5.536, 2.98], [9.098, 2.975, 5.693], [7.264, 5.324, 4.721], [3.316, 1.057, 7.74], [3.811, 8.523, 1.859], [0.17, 5.904, 5.97], [3.124, 5.933, 4.158], [0.595, 8.37, 3.69], [8.857, 7.939, 6.295], [1.166, 2.856, 4.149], [6.751, 5.888, 7.945], [6.302, 9.978, 7.846], [3.822, 7.961, 7.486], [5.974, 0.011, 2.796], [5.475, 4.063, 10.478]], "O": [[5.154, 6.507, 4.012], [7.795, 6.355, 2.887], [6.481, 4.076, 1.113], [0.048, 3.665, 5.783], [0.24, 10.522, 0.633], [7.772, 7.093, 10.846], [3.36, 4.059, 11.111], [5.704, 7.824, 8.485], [1.687, 7.584, 10.937], [10.499, 9.547, 4.916], [9.411, 4.79, 1.084], [10.491, 6.933, 10.239], [9.021, 1.834, 1.283], [2.077, 9.009, 5.021], [7.634, 9.264, 5.122], [3.37, 6.471, 2.066], [9.495, 6.262, 5.06], [9.22, 9.228, 0.261], [0.734, 5.465, 7.899], [4.616, 2.26, 6.655], [4.25, 9.374, 0.024], [10.995, 7.875, 7.017], [8.455, 9.577, 7.807], [11.027, 11.036, 7.78], [9.375, 0.906, 5.722], [4.373, 1.04, 3.722], [5.964, 8.0, 1.637], [0.028, 9.177, 9.626], [0.211, 3.769, 2.557], [5.079, 6.118, 11.042], [9.52, 2.559, 7.756], [10.592, 3.854, 10.103], [4.557, 10.79, 8.654], [4.673, 9.602, 3.451], [1.006, 6.322, 4.108], [7.325, 3.959, 6.413], [8.671, 6.694, 8.192], [4.861, 9.377, 6.29], [1.509, 0.873, 3.62], [10.38, 7.603, 2.198], [1.772, 9.184, 2.11], [8.769, 3.887, 3.847], [9.467, 0.583, 9.819], [7.949, 10.117, 2.398], [3.173, 6.321, 6.256], [3.488, 0.784, 0.683], [6.762, 10.031, 10.131], [2.071, 0.627, 9.371], [2.206, 3.032, 8.306], [7.341, 4.296, 9.361], [5.988, 3.993, 3.665], [2.019, 8.847, 7.919], [6.336, 0.739, 0.875], [7.317, 1.256, 3.794], [4.929, 2.091, 9.706], [2.938, 3.869, 4.531], [2.168, 0.189, 6.296], [7.095, 0.858, 7.735], [6.893, 6.864, 6.076], [2.878, 6.501, 8.986], [5.07, 4.612, 8.257], [0.846, 1.819, 0.291]]}}, "structure_relaxed_by_dft": {"cubic_cell_side_angstrom": 11.102, "positions_angstrom": {"Hf": [[10.494, 3.035, 0.886], [0.933, 7.32, 8.884], [9.07, 0.615, 7.782], [0.775, 9.711, 6.56], [0.114, 8.469, 0.566], [5.01, 0.013, 10.476], [0.324, 0.038, 9.859]], "In": [[8.887, 8.365, 9.476], [2.998, 5.961, 11.035], [5.776, 8.27, 4.664], [1.817, 0.263, 1.719], [5.727, 5.814, 1.978], [5.833, 8.004, 10.468], [0.155, 3.43, 8.19], [8.574, 10.799, 4.314], [3.234, 10.586, 4.68], [7.467, 2.862, 2.408], [8.955, 5.323, 10.246], [8.052, 8.029, 1.692], [4.753, 2.735, 4.631], [8.262, 11.098, 0.422], [3.073, 4.761, 7.608], [2.763, 2.252, 10.471], [6.253, 2.767, 7.809], [9.928, 5.502, 3.005], [9.091, 3.02, 5.695], [7.213, 5.315, 4.667], [3.334, 1.017, 7.708], [3.734, 8.45, 1.741], [0.227, 5.885, 5.96], [3.067, 5.859, 4.086], [0.477, 8.338, 3.709], [8.846, 7.963, 6.251], [1.178, 2.747, 4.194], [6.754, 5.876, 7.842], [6.322, 9.934, 7.469], [3.776, 7.917, 7.427], [5.834, 0.047, 2.702], [5.496, 4.038, 10.395]], "O": [[5.089, 6.457, 3.996], [7.743, 6.345, 2.879], [6.528, 4.087, 1.056], [0.09, 3.654, 5.798], [0.252, 10.487, 0.679], [7.739, 7.056, 10.782], [3.422, 3.998, 0.04], [5.708, 7.84, 8.323], [1.713, 7.535, 10.899], [10.231, 9.397, 5.0], [9.392, 4.735, 1.128], [10.445, 6.903, 10.216], [9.034, 1.772, 1.381], [1.934, 8.965, 5.022], [7.328, 9.483, 5.399], [3.369, 6.379, 2.012], [9.482, 6.245, 5.06], [9.192, 9.195, 0.312], [0.73, 5.428, 7.908], [4.601, 2.24, 6.601], [4.202, 9.302, 11.016], [10.976, 7.832, 7.035], [8.5, 9.596, 7.792], [11.032, 11.085, 7.797], [9.384, 0.949, 5.706], [4.242, 1.01, 3.693], [5.9, 7.949, 1.588], [0.037, 9.154, 9.617], [0.267, 3.698, 2.585], [5.072, 6.087, 10.907], [9.442, 2.615, 7.758], [10.569, 3.836, 10.107], [4.673, 10.691, 8.502], [4.584, 9.532, 3.334], [0.954, 6.271, 4.033], [7.287, 4.009, 6.377], [8.636, 6.724, 8.116], [4.634, 9.325, 6.097], [1.406, 0.769, 3.64], [10.288, 7.564, 2.194], [1.714, 9.066, 2.109], [8.733, 3.869, 3.838], [9.462, 0.637, 9.821], [7.823, 10.035, 2.496], [3.03, 6.286, 6.185], [3.567, 0.738, 0.736], [6.787, 9.982, 10.157], [2.206, 0.519, 9.4], [2.216, 2.984, 8.312], [7.339, 4.281, 9.285], [5.932, 3.995, 3.589], [2.011, 8.854, 7.927], [6.329, 0.798, 0.833], [7.132, 1.292, 3.804], [4.932, 2.054, 9.622], [2.927, 3.814, 4.547], [2.135, 0.198, 6.28], [7.089, 0.875, 7.613], [6.894, 6.912, 5.968], [2.879, 6.456, 8.912], [5.057, 4.611, 8.17], [0.89, 1.784, 0.258]]}}, "run_times": ["melt and quench on the learned potential PET-MAD-S 1.6 (with VASP's single points, to correct its pressure), 6 runs (101 to 104 atoms): 2,071 to 7,294 s each on 16 vCPUs (AMD EPYC, Intel Xeon).", "r²SCAN+rVV10 relaxation in VASP, 6 runs (101 to 104 atoms): 762 to 3,171 s each on 16 vCPUs (AMD EPYC, Intel Xeon).", "r²SCAN response to a field in VASP, 4 runs (101 to 104 atoms): 1,856 to 2,981 s each on 16 vCPUs (AMD EPYC, Intel Xeon).", "r²SCAN+rVV10 force constants in VASP, 4 runs (101 to 104 atoms): 988 to 1,413 s each on 16 vCPUs (AMD EPYC, Intel Xeon).", "r²SCAN+rVV10 elastic constants in VASP, 6 runs (101 to 104 atoms): 1,597 to 2,674 s each on 16 vCPUs (AMD EPYC).", "HSE06 levels in VASP, 4 runs (101 to 104 atoms): 301 to 575 s each on 16 vCPUs (AMD EPYC, Intel Xeon).", "r²SCAN optical spectrum in VASP, 4 runs (101 to 104 atoms): 875 to 2,599 s each on 16 vCPUs (AMD EPYC, Intel Xeon)."]}